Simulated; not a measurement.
{"guest": "Ag", "face": "θ-CuAl₂(001)", "about": "Ag in place of Cu, from the face inwards. That bears on whether it gathers at the face of a growing film of CuAl2, or is buried in it. The face was cut from the crystal with a = 6.04, c = 4.87 Å, with Al outermost.", "method": "Plane-wave PAW DFT in VASP 6.6.1, with its usual datasets at 450 eV. rev-vdW-DF2 made the structures, from the proposals of the learned potential PET-MAD. RPBE, BEEF-vdW and r²SCAN+rVV10 are single points on those, with all lengths scaled to each one's own lattice. The face is an ideal one, in a small cell with no other defect, and energies are electronic unless they say otherwise. The slab is Al48Cu20, 11.9 Å thick with its lowest 24 atoms held, in a cell of 0.73 nm² by 25.7 Å. Its k-mesh is 3×3 for structures and 4×4 shifted for energies, which are extrapolated from a Gaussian smearing of 0.2 eV, and have a dipole correction. The slab's runs have no spin, and each state was tested for a magnet from one start in rev-vdW-DF2. Against rev-vdW-DF2's, lengths are +1.1% in RPBE, +0.4% in BEEF-vdW, -1.1% in r²SCAN+rVV10. The guest is counted from solid Ag, and the atom that it replaces from solid Cu, which needn't be in equilibrium with this compound.", "search": "One Cu atom was replaced in each of 2 of its planes. At each site, PET-MAD relaxed 32 starts up to 1.5 Å off the site, and DFT the lowest one or two that stayed within 2.4 Å of it and left the other atoms on theirs. Any structure in which whole planes of the film had slid was set aside, even if lower, since these values are for the unfaulted film. The guest may be lower between the atoms, on top of the face, or where a neighbour has filled the site, none of which is sought here, and nor is any barrier.", "known_errors": ["Our check against measurements, mostly quoted ones, had only lone atoms in pure metals, with no halogen and only two on a lattice site. It added the interstitials' zero-point energies. For the deepest H's energy against the enthalpy of solution in the bulk, in 14 cases (H), rev-vdW-DF2 was off by a mean 0.11 eV (24% of their mean size), and by 21% in the changes between them, which met our mark. The first figure is 42% in RPBE, 52% in BEEF-vdW and 23% in r²SCAN+rVV10. For the face's state against the deepest, beside the enthalpy of segregation, in 15 cases (C, S, Si and H), rev-vdW-DF2 was off by a mean 0.29 eV (23% of their mean size), and by 56% in the changes between them, which missed our mark. The first figure is 25% in RPBE, 25% in BEEF-vdW and 30% in r²SCAN+rVV10. Those on a lattice site were off by 0.70 eV (50%) and 0.75 eV (79%), against measurements that we had marked beforehand as weak.", "In random samples, the differences between a case's states and tops moved by a mean 0.01 eV (1% of their mean size) and at most 0.10 eV, in 174 cases, with two more k-points each way in rev-vdW-DF2. Lone atoms' formation energies then moved by a mean 0.01 eV (1% of their mean size) and at most 0.14 eV, in 171 cases. The Bader charges' grid wasn't tested.", "Our DFT code, a second code with its own datasets, differed on the energies between states and tops by a mean 0.02 eV (1% of their mean size) and at most 0.14 eV, in 122 cases, and in r²SCAN+rVV10 by a mean 0.02 eV (1% of their mean size) and at most 0.15 eV, in 122 cases. It didn't repeat the formation energies.", "On lattice sites, a larger slab moved those differences in rev-vdW-DF2 by a mean 0.11 eV (13% of their mean size) and at most 0.53 eV, in 18 cases, and the formation energies by a mean 0.09 eV (5% of their mean size) and at most 0.59 eV, in 20 cases.", "Between the atoms, a larger slab moved those differences in rev-vdW-DF2 by a mean 0.08 eV (4% of their mean size) and at most 0.37 eV, in 9 cases, and the formation energies by a mean 0.05 eV (4% of their mean size) and at most 0.20 eV, in 9 cases.", "With three times the starts, on the same potential, 1 of 119 states and 1 of 15 tops were new or over 0.05 eV lower."], "sites": [{"site_under_the_outermost_atoms_Å": 1.0, "the_guest_lies": "in the site", "formation_energy_eV": {"rev-vdW-DF2": 0.4, "RPBE": 0.44, "BEEF-vdW": 0.55, "r²SCAN+rVV10": 0.56, "range": "0.16 eV, 33% of their mean size", "signs": "agree"}, "energy_over_that_at_3.5_Å_eV": {"rev-vdW-DF2": -0.33, "RPBE": -0.37, "BEEF-vdW": -0.39, "r²SCAN+rVV10": -0.41, "range": "0.08 eV, 21% of their mean size", "signs": "agree"}, "in_rev-vdW-DF2": {"move_off_the_site_Å": 0.36, "height_over_the_clean_face's_outermost_atoms_Å": -0.61, "nearest_neighbours_Å": {"Al": [2.59, 2.59, 2.59, 2.59, 2.81, 2.81, 2.81, 2.81], "Cu": [2.75]}, "bader_charge_e": -1.81, "largest_move_of_a_film_atom_Å": 0.25, "it_and_its_neighbours_Å": "Ag 0.00 0.00 -0.61; Al -2.29 -1.01 0.06; Al 1.01 -2.29 0.05; Al 2.29 1.01 0.05; Al -1.01 2.29 0.06; Cu 0.00 0.00 -3.36; Al -2.16 0.77 -2.23; Al -0.77 -2.16 -2.23; Al 0.78 2.16 -2.23; Al 2.16 -0.77 -2.23"}}, {"site_under_the_outermost_atoms_Å": 3.5, "the_guest_lies": "in the site", "formation_energy_eV": {"rev-vdW-DF2": 0.73, "RPBE": 0.8, "BEEF-vdW": 0.94, "r²SCAN+rVV10": 0.97, "range": "0.24 eV, 28% of their mean size", "signs": "agree"}, "in_rev-vdW-DF2": {"move_off_the_site_Å": 0.11, "height_over_the_clean_face's_outermost_atoms_Å": -3.36, "nearest_neighbours_Å": {"Cu": [2.54, 2.61], "Al": [2.63, 2.63, 2.63, 2.63, 2.68, 2.68, 2.69, 2.69]}, "bader_charge_e": -1.99, "largest_move_of_a_film_atom_Å": 0.23, "it_and_its_neighbours_Å": "Ag 0.00 0.00 -3.36; Cu 0.00 0.00 -5.90; Cu 0.00 0.00 -0.75; Al 0.80 -2.21 -2.17; Al -2.21 -0.80 -2.17; Al -0.79 2.21 -2.17; Al 2.21 0.80 -2.17; Al 0.79 2.18 -4.71; Al -2.18 0.79 -4.71; Al 2.18 -0.79 -4.71; Al -0.79 -2.18 -4.71"}}], "run_times": ["rev-vdW-DF2 single points on a crystal at several volumes in VASP, 3 runs (1 to 6 atoms): 347 to 532 s each on 16 vCPUs (AMD EPYC).", "RPBE single points on a crystal at several volumes in VASP, 3 runs (1 to 6 atoms): 24 to 125 s each on 16 vCPUs (AMD EPYC).", "BEEF-vdW single points on a crystal at several volumes in VASP, 3 runs (1 to 6 atoms): 333 to 625 s each on 16 vCPUs (AMD EPYC).", "r²SCAN+rVV10 single points on a crystal at several volumes in VASP, 3 runs (1 to 6 atoms): 81 to 693 s each on 16 vCPUs (AMD EPYC).", "a search with the learned potential PET-MAD, 3 runs (68 atoms): 57 to 67 s each on 16 vCPUs (AMD EPYC).", "rev-vdW-DF2 relaxation of a slab in VASP, with the learned potential PET-MAD choosing the steps, 4 runs (68 atoms): 624 to 927 s each on 16 vCPUs (AMD EPYC, Intel Xeon).", "rev-vdW-DF2 single point on a slab in VASP, with Bader's charges by critic2, 3 runs (68 atoms): 378 to 520 s each on 16 vCPUs (AMD EPYC, Intel Xeon).", "RPBE, BEEF-vdW and r²SCAN+rVV10 single points on a slab in VASP, 3 runs (68 atoms): 2,079 to 3,172 s each on 16 vCPUs (AMD EPYC).", "rev-vdW-DF2 test for spin in VASP, 3 runs (68 atoms): 2,000 to 5,020 s each on 16 vCPUs (AMD EPYC)."]}